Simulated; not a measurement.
{"formula": "LaCeH2Br4", "space_group": "P-6m2", "property": "band gap and magnetic moments under pressure", "method": {"name": "r²SCAN+rVV10, from cells of slightly less and more volume with the shape and atoms relaxed, at 0 K", "program": "dft", "known_error": "In our tests of r²SCAN on nine mostly stiff crystals without moments, the gap's dE/d ln V was on average 1.0 eV from the measured one and its dE/dP 7 meV per GPa, though a soft crystal's error per GPa can be many times that, and those tests say nothing of a magnet's slopes."}, "notes": ["Its molecules, chains or layers are only weakly bound to one another, so the modulus, and any slope per GPa, is rough.", "The remaining notes are on the crystal's structure and ground state.", "r²SCAN leaves the 4f electron of trivalent Ce at the Fermi level, which can make an insulator a metal. A partly filled 4f shell has several states in r²SCAN, and a calculation can end in one that is up to 0.1 eV per atom above the lowest.", "r²SCAN+rVV10 can choose the wrong magnetic order, or give one to a crystal that really has none."], "caution": "Some of these results are doubtful; see the notes after them.", "structure": {"cell": {"a": 4.065, "c": 13.958}, "sites": [["La", "1a", 0, 0, 0], ["Ce", "1b", 0, 0, 0.5], ["H", "1c", "1/3", "2/3", 0], ["H", "1f", "2/3", "1/3", 0.5], ["Br", "2h", "1/3", "2/3", 0.3618], ["Br", "2i", "2/3", "1/3", 0.1406]], "relaxed_in": "r²SCAN+rVV10", "starting_structure": "a calculated one from the Open Quantum Materials Database"}, "values": {"gap_slope_with_pressure_meV_per_GPa": -6.8, "gap_slope_with_log_volume_eV": 0.15, "least_direct_gap_slope_with_log_volume_eV": 0.15, "log_moment_slope_with_log_volume": 0.03, "hydrostatic_bulk_modulus_GPa": 21.7}, "ground_state": {"method": "r²SCAN+rVV10", "program": "dft", "energy_above_hull_meV_per_atom": 1, "band_gap_eV": 0.96, "magnetic_order": "antiferromagnetic", "kind_of_order_is_decided_in_this_method": false}, "notes_on_the_results": {"notes": ["With 2% less and more volume (steps of 0.02 in ln V), and the shape and atoms relaxed, in the same magnetic order, the pressure changes by +0.48 and −0.38 GPa, which is a bulk modulus of 21.7 GPa. Each 1% of volume changes a by 0.14% and c by 0.71%.", "The r²SCAN+rVV10 gap changes by −3 meV when squeezed and by +3 meV when stretched, so dE/d ln V is 0.15 eV and dE/dP is −6.8 meV per GPa.", "The gap stays direct, so the least direct gap has nearly the same slope.", "The integral of the spin density's size, which is 0.14 μB per atom, changes by −0.06% when squeezed and by +0.04% when stretched, so d ln m/d ln V is 0.03.", "Its elastic constants didn't settle whether the structure is mechanically stable, and these results are for it with its symmetry kept.", "A slope of under 1 eV in the volume is within the method's error, so even its sign is unsure.", "The remaining notes are on the crystal's structure and ground state.", "The magnetic order is undecided, since the states that were compared may fill their orbitals differently.", "Beside the open 4f shell of trivalent Ce, the gap in r²SCAN+rVV10 usually opens at the 4f levels, and one of this size was typically a third of HSE06's in our tests."]}, "run_times": {"this_property": ["r²SCAN+rVV10 relaxation in a fixed cell, 6 runs (32 atoms, 48 k-points, spin-polarised): from 4.5 min (1 step) to 8.1 min (5 steps) on 16 vCPUs (Intel Xeon), summing to 34 min.", "r²SCAN+rVV10 single point with band energies, 3 runs (32 atoms, 48 k-points, spin-polarised): from 3.7 min (bands at 18 k-points) to 4.6 min (bands at 27 k-points) on 16 vCPUs (Intel Xeon), summing to 12 min.", "Together these used 12 vCPU-hours."]}}